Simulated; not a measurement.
{"formula": "Zr2FePt9", "space_group": "P4/mmm", "property": "Bader charges", "method": {"name": "r²SCAN, with Bader's analysis of the density", "program": "our DFT code", "known_error": "In our tests on over 100 crystals, our DFT code's and VASP's mean charges of an element differed by 0.01 e in the median, and by about 0.3 e at most, in perchlorates, where our DFT code's match a calculation with all the electrons."}, "notes": ["Sites are numbered by element in the order of the structure's list, and are given only where an element's atoms differ by 0.05 e or more.", "A Bader charge is not an oxidation state: in a salt it's usually smaller, and in an alloy it also counts how the atoms share the space.", "Our own script averages the atoms' charges, and gives any maximum of the density on a bond between two like atoms of a non-metal or metalloid to those atoms.", "Electrons between the atoms, as in an electride, count as an atom's unless the density has a maximum there.", "The values leave out spin–orbit coupling.", "The remaining notes are on the crystal's structure and ground state.", "r²SCAN puts the magnetic metals Cr, Fe and Co too low in energy beside many of their compounds, so one that has been made can seem unstable, most of all where that element is among its competing phases.", "r²SCAN can give a metal moments that are too large, or that the real one lacks, and can choose the wrong order."], "values": {"mean_charges_e": {"Zr": 1.96, "Fe": 1.05, "Pt": -0.55}, "charges_of_unlike_sites_e": {"Pt1": -0.36, "Pt2": -0.62, "Pt3": -0.64, "Pt4": -0.52}, "mean_basin_volumes_Å3": {"Zr": 11.3, "Fe": 9.9, "Pt": 17.4}}, "structure": {"cell": {"a": 3.984, "c": 11.905}, "sites": [["Zr", "2g", 0, 0, 0.3275], ["Fe", "1a", 0, 0, 0], ["Pt", "1c", 0.5, 0.5, 0], ["Pt", "2e", 0, 0.5, 0.5], ["Pt", "2h", 0.5, 0.5, 0.3307], ["Pt", "4i", 0, 0.5, 0.1607]], "relaxed_in": "r²SCAN", "starting_structure": "a calculated one from the Alexandria database"}, "ground_state": {"method": "r²SCAN", "program": "our DFT code", "energy_above_hull_meV_per_atom": 3, "magnetic_order": "antiferromagnetic"}, "run_times": {"this_property": ["Our DFT code, r²SCAN single point with Bader charges (24 atoms, 280 k-points, spin-polarised): 51 s on 16 vCPUs (AMD EPYC)."]}}